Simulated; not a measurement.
{"formula": "RbKBeI4", "space_group": "P2_1/m", "property": "band gap", "method": {"name": "HSE06, without phonons or spin–orbit coupling, but for the values that name the coupling", "program": "dft"}, "notes": ["The change that spin–orbit coupling makes to the gap is from HSE06 made self-consistent with it."], "values": {"band_gap_eV": 4.95, "gap_type": "direct", "valence_top_at": "Γ", "conduction_bottom_at": "Γ", "least_direct_gap_eV": 4.95, "band_gap_with_spin_orbit_eV": 4.67, "least_direct_gap_with_spin_orbit_eV": 4.67}, "structure": {"cell": {"a": 7.286, "b": 7.852, "c": 10.095, "beta": 109.93}, "sites": [["Rb", "2e", 0.1879, 0.25, 0.4096], ["K", "2e", 0.3062, 0.25, 0.9644], ["Be", "2e", 0.6888, 0.25, 0.7867], ["I", "2e", 0.8631, 0.25, 0.0405], ["I", "2e", 0.9091, 0.25, 0.6534], ["I", "4f", 0.5188, 0.5017, 0.2724]], "relaxed_in": "r²SCAN+rVV10", "starting_structure": "a calculated one from the Alexandria database"}, "ground_state": {"method": "r²SCAN+rVV10", "program": "dft", "energy_above_hull_meV_per_atom": 0, "band_gap_eV": 4.52, "band_gap_with_spin_orbit_eV": 4.27, "magnetic_order": "none"}, "notes_on_the_results": {"on_the_method": {"known_error": "In our tests on ten ionic halides to which it gave 4 to 6 eV, HSE06 was 1.1 to 2.6 eV narrower than the measured band gap."}}, "run_times": {"this_property": ["HSE06 single point with band energies (14 atoms, 12 k-points, bands at 7 k-points): 30 s on 16 vCPUs (Intel Xeon).", "HSE06 single point (14 atoms, 12 k-points): 9 s on 16 vCPUs (AMD EPYC).", "HSE06+SOC single point (14 atoms, 12 k-points): 2.5 min on 16 vCPUs (Intel Xeon).", "Together these used 51 vCPU-minutes."]}}